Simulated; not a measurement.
{"formula": "Ca2AgZn4Al3", "space_group": "P-4m2", "property": "orbital make-up of the electronic states", "method": {"name": "r²SCAN, with Löwdin's projections of the states", "program": "our DFT code", "known_error": "In our tests on 61 crystals, our DFT code and VASP agreed within 0.05 eV on a centre and 1 point on a share nine times in ten, but another choice of orbitals often changes a share by 10 to 60% of itself, and typically moves a centre by 0.1 eV, or by 0.3 for an early metal's d and 0.7 for a metal's p."}, "notes": ["Our DFT code projects the states on free atoms' orbitals, made orthogonal by Löwdin's method, and our own script averages over energy, so counts and shares are approximate.", "A shell's centre is the mean energy of the middle 80% of its filled states, over all its element's atoms, and its marks are the means around their 10% and 90% points. Its count includes its share of the bonds, so a formally empty shell has one too.", "In our tests against measurement (in arXiv:1505.05245 and arXiv:2007.11150), r²SCAN put the d states of Zn and Cd 1.6 to 3.2 eV too high.", "Energies are from the Fermi level, and states are counted down to −12 eV, or −17 for Zn 3d and Al 3p. A shell may have gaps between its marks, so its centre is a mean and needn't be a level. Weight in a distant band can pull a mark far out, and the centre too.", "Densities of states are of both spins, and are converged to about 5%, except beside narrow peaks and in dips. Those at the Fermi level are averaged over about 0.1 eV, so beside a steep edge they take in its tail.", "The rest of the states lies in shells that aren't named, such as most elements' outer s, or in no orbital, as between the atoms. Most metals' empty p shells aren't projected on, so their neighbours' counts and shares take in part of that weight.", "The empty d shell of Ca is projected on for the shares, and not for the counts.", "The d shell of Ca is wide enough to take in part of the neighbours' states, so its weight at the Fermi level can be too high."], "values": {"filled_shells": {"Ag 4d": {"electrons_per_atom": 9.8, "centre_eV": -5.12, "lower_mark_eV": -6.3, "upper_mark_eV": -4.2}, "Zn 3d": {"electrons_per_atom": 10.0, "centre_eV": -7.52, "lower_mark_eV": -7.8, "upper_mark_eV": -7.3}, "Al 3p": {"electrons_per_atom": 3.3, "centre_eV": -2.43, "lower_mark_eV": -6.4, "upper_mark_eV": -0.4}}, "states_at_the_fermi_level_per_eV_per_atom": 0.44, "mean_states_per_eV_per_atom_in_ranges_from_the_fermi_level": {"−1.5 to 0 eV": 0.43, "−0.3 to 0 eV": 0.49, "0 to 0.3 eV": 0.39, "0 to 1.5 eV": 0.3}, "shares_at_the_fermi_level_percent": {"Al 3p": 44, "Ca 3d": 24, "Ag 4d": 2, "Zn 3d": 1, "the rest": 30}, "states_at_the_fermi_level_per_eV_per_atom_of_its_element": {"Ca 3d": 0.52, "Ag 4d": 0.07, "Zn 3d": 0.013, "Al 3p": 0.64}}, "structure": {"cell": {"a": 4.207, "c": 11.038}, "sites": [["Ca", "2g", 0, 0.5, 0.2512], ["Ag", "1a", 0, 0, 0], ["Zn", "1c", 0.5, 0.5, 0.5], ["Zn", "1d", 0, 0, 0.5], ["Zn", "2g", 0, 0.5, 0.859], ["Al", "1b", 0.5, 0.5, 0], ["Al", "2g", 0, 0.5, 0.6327]], "relaxed_in": "r²SCAN", "starting_structure": "a calculated one from the Alexandria database"}, "ground_state": {"method": "r²SCAN", "program": "our DFT code", "energy_above_hull_meV_per_atom": 69, "magnetic_order": "none"}, "notes_on_the_results": {"notes": ["Within 1.5 eV of the Fermi level the density of states, per eV and atom and averaged over about 0.1 eV, is highest (0.52) at −0.15 eV. It stays above half of that from −2.48 to +1.08 eV, which reaches beyond those 1.5 eV. Within 1.5 eV of the Fermi level it is lowest (0.16) at +1.35 eV."]}, "run_times": {"this_property": ["Our DFT code, r²SCAN single point with density of states, 2 runs (10 atoms, 324 k-points, 1,536-point k-mesh for the density of states): 33 to 39 s each on 16 vCPUs (Intel Xeon).", "Of these, the runs added for the analysis of the shells (methods run: r²SCAN) used 10 vCPU-minutes.", "Of these, the runs added for the analysis of the Fermi level (methods run: r²SCAN) used 8.8 vCPU-minutes.", "A calculation may also rest on runs that weren't added for it."]}}